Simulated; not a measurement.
{"formula": "Fr2CaBr4", "space_group": "I4/mmm", "property": "spin–orbit splittings at the band edges", "method": {"name": "r²SCAN with spin–orbit coupling", "program": "dft", "known_error": "In our tests on 11 semiconductors with no atom heavier than tellurium, r²SCAN's split-off energies were typically 5% under the measured ones (in Carrier and Wei, arXiv:cond-mat/0403409), while its gaps are usually too narrow, and its spin splittings have had only one test against measurement (Sakano et al., arXiv:1205.3005)."}, "notes": ["The bands, and so the gap, were made self-consistent with spin–orbit coupling, with no atom moved.", "The crystal has an inversion, which with time reversal keeps every level twofold, so no band's spins are split.", "Coordinates of k are in the reciprocal axes of the conventional cell.", "The remaining notes are on the crystal's structure and ground state.", "Nearly all the compounds of Fr from which the hull is built are copies of like elements' compounds, so a missing competing phase is likelier than usual.", "The gap of a halide in r²SCAN+rVV10 is typically 25 to 35% too narrow, by our tests.", "With spin–orbit coupling a gap in r²SCAN+rVV10 is usually too narrow, so it needn't be nearer the real one than the gap without."], "values": {"r²SCAN_gap_without_the_coupling_eV": 4.84, "r²SCAN_gap_with_the_coupling_eV": 4.74, "valence_top_at": "near k = (0.1, 0.1, 0)", "conduction_bottom_at": "Γ", "valence_spin_splitting_meV": 0, "valence_spin_splitting_coefficient_α_eV_Å": 0, "conduction_spin_splitting_meV": 0, "conduction_spin_splitting_coefficient_α_eV_Å": 0}, "structure": {"cell": {"a": 5.635, "c": 18.223}, "sites": [["Fr", "4e", 0, 0, 0.3574], ["Ca", "2a", 0, 0, 0], ["Br", "4c", 0, 0.5, 0], ["Br", "4e", 0, 0, 0.158]], "relaxed_in": "r²SCAN+rVV10", "starting_structure": "a guess, made by putting other elements into another crystal's structure, with its cell estimated from like compounds, by learned potentials and a fit to DFT's volumes"}, "ground_state": {"method": "r²SCAN+rVV10", "program": "dft", "energy_above_hull_meV_per_atom": 9, "magnetic_order": "none"}, "notes_on_the_results": {"notes": ["Without the coupling, neither edge is a threefold level that lies clear of the other bands, so no split-off energy is given."]}, "run_times": {"this_property": ["r²SCAN single point, 2 runs (7 atoms): 4 s (32 k-points) and 13 s (147 k-points) on 4 vCPUs.", "r²SCAN single point with band energies, 2 runs (7 atoms, 32 k-points): 10 s (bands at 21 k-points) and 30 s (bands at 50 k-points) on 4 vCPUs (Intel Xeon).", "r²SCAN+SOC single point with band energies (7 atoms, 32 k-points, with a search for the band edges over many further k-points): 31 s on 16 vCPUs (AMD EPYC).", "Together these used 12 vCPU-minutes."]}}